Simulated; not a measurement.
{"formula": "Bi2AmO4At", "space_group": "P4/mmm", "property": "magnetic ground state among collinear orders", "method": {"name": "r²SCAN", "program": "our DFT code", "known_error": "On compounds of Ce, Yb and the actinides in our tests, it told rightly whether a magnet has a net moment or is an antiferromagnet in 29 of 41, and gave moments to 30 of 43 that have no magnetic order."}, "notes": ["The moments are spins alone, and a site's is that within a sphere whose radius is about 0.4 of its atom's shortest bond.", "The values with spin–orbit coupling rest on a further run, with no atom moved and the spins started along c. All the others leave it out.", "Nearly all the compounds of Am and At from which the hull is built are copies of like elements' compounds, so a missing competing phase is likelier than usual.", "Spin–orbit coupling, left out unless a result names it, is strong in At. In our r²SCAN tests it raised four astatides' formation energies by 0.2 eV per At atom, lowered KAtF₄'s by as much, and narrowed the astatides' gaps by up to 0.9 eV.", "A partly filled 5f shell has several states in r²SCAN, and a calculation can end in one that is up to 0.1 eV per atom above the lowest, with another gap and another ranking of the magnetic orders. In our tests, r²SCAN's volumes for metals with moments on americium ran from 4 to 15% too large. In our tests against measurement, r²SCAN bound trivalent americium too weakly, by about 0.8 eV for each Am atom, and tetravalent by 0.4. So it can make americium divalent where it really isn't.", "The moments on americium are the spins alone, without the orbital moment. In trivalent americium, the usual kind, the orbital moment cancels the spin, so americium may really have no moment.", "DFT can miss strong correlation in the 5f bands of americium, so the real states at the Fermi level may be quite different.", "Without a U, r²SCAN can turn an insulating oxide or halide with moments into a metal.", "r²SCAN can give a metal moments that are too large, or that the real one lacks, and can choose the wrong order."], "caution": "Some of these results are doubtful; see the notes after them.", "values": {"magnetic_order": "antiferromagnetic", "kind_of_order_is_decided_in_this_method": true, "net_moment_μB_per_formula_unit": 0.0, "site_moments_μB": {"Am": [5.54, -5.54]}, "with_spin_orbit": {"sizes_of_spin_moments_μB": {"Am": 5.33}}, "without_it_on_the_same_k_points": {"sizes_of_spin_moments_μB": {"Am": 5.54}}, "list_of_orders": [{"order": "the ground state's order (spins opposed in all of the Am–Am pairs at 3.98 Å and all at 9.88 Å)", "energy_meV_per_magnetic_atom": -8.4}, {"order": "spins opposed in all of the Am–Am pairs at 3.98 Å and none at 9.88 Å", "energy_meV_per_magnetic_atom": -8.4}, {"order": "spins opposed in half of the Am–Am pairs at 3.98 Å and all at 9.88 Å", "energy_meV_per_magnetic_atom": -5.9}, {"order": "spins opposed in half of the Am–Am pairs at 3.98 Å and none at 9.88 Å", "energy_meV_per_magnetic_atom": -5.7}, {"order": "parallel spins", "energy_meV_per_magnetic_atom": 0}]}, "structure": {"cell": {"a": 3.978, "c": 9.888}, "sites": [["Bi", "2g", 0, 0, 0.2535], ["Am", "1c", 0.5, 0.5, 0], ["O", "4i", 0, 0.5, 0.1462], ["At", "1d", 0.5, 0.5, 0.5]], "relaxed_in": "r²SCAN", "starting_structure": "a guess, made by putting other elements into another crystal's structure, with its cell estimated from like compounds, by learned potentials and a fit to DFT's volumes"}, "ground_state": {"method": "r²SCAN", "program": "our DFT code", "energy_above_hull_meV_per_atom": 0}, "repeats": [{"of": "relaxation and ground state", "report": ["VASP relaxed Bi₂AmO₄At again in r²SCAN, from our DFT code's structure but with its own starting spins, with VASP's own PAW files and energies of the elements. Our DFT code's values are in brackets.", "It has space group P4/mmm, with a = 3.978 Å (3.978 Å), c = 9.879 Å (9.888 Å), and no atom shifted by more than 0.004 Å within the cell.", "Formation energy: −1.866 eV per atom (−1.849).", "Volume: 19.54 Å³ per atom (19.55).", "Gap: 0.00 eV (0.00).", "Net moment: 0.00 μB per formula unit (0.00).", "Largest site moment: 5.51 μB (5.54).", "Magnetism: undecided, since the lowest states are too close to rank with confidence. One has a net moment of 6.0 μB per formula unit, and the results here are for another, which is antiferromagnetic, with no net moment. Spins are opposed in all of the Am–Am pairs at 3.98 Å and in none at 5.63 Å. The spins form alternating (111) layers, 2.7 Å apart. The moments within atomic spheres, whose radii are about 0.4 of each atom's shortest bond and so grow with it, are Am ±5.51 μB.", "This is the lowest state found from six collinear starts. On the structure relaxed from parallel spins, rougher runs with fewer k-points give the states these energies in meV per Am, by the share of Am–Am pairs that are opposed: this order (all at 3.98 Å and all at 9.88 Å), −25; half at 3.98 Å and all at 9.88 Å, −22; all at 3.98 Å and none at 9.88 Å, −8.2; half at 3.98 Å and none at 9.88 Å, −5.3; parallel, 0. With each relaxed and with the full k-points, this state lies 7.0 meV per Am below parallel spins. The list leaves out further states, from −0.3 up."], "run_times": {"this_calculation": ["VASP, r²SCAN single point, 8 runs (spin-polarised, light settings): from 2.2 min (8 atoms, 32 k-points) to 27 min (16 atoms, 64 k-points) on 4 vCPUs, summing to 1.9 h.", "VASP, r²SCAN single point, 3 runs (16 atoms, spin-polarised): from 5.5 min (75 k-points, light settings) to 34 min (147 k-points) on 16 vCPUs (AMD EPYC), summing to 46 min.", "VASP, r²SCAN relaxation, 4 runs (spin-polarised): from 10 min (8 atoms, 128 k-points, 5 steps) to 67 min (16 atoms, 147 k-points, 4 steps) on 16 vCPUs, summing to 1.9 h.", "VASP, r²SCAN single point with band energies (16 atoms, 147 k-points, bands at 250 k-points, spin-polarised): 74 min on 16 vCPUs (AMD EPYC).", "Together these used 70 vCPU-hours."]}}], "notes_on_the_results": {"notes": ["By their coarse meshes of k-points, the list's energies can be several meV off.", "Spins are opposed in all of the Am–Am pairs at 3.98 Å and in none at 5.63 Å. The spins form alternating (111) layers, 2.7 Å apart.", "This is the lowest state found from six collinear starts. The list's distances and energies, per Am, are from rougher runs with fewer k-points, on the structure relaxed from parallel spins. With the two compared states relaxed and with the full k-points, this state lies 9.7 meV per Am below parallel spins. The list leaves out further states, from +0.1 up.", "Spin–orbit coupling takes the ground state's density of states at the Fermi level from 0.03 to 0.14 per eV per atom."]}}